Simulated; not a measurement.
{"formula": "Y2Ir12P7", "space_group": "P-3", "property": "plasma frequency and Fermi velocity", "method": {"name": "r²SCAN", "program": "The DFT code and BoltzTraP2 26.3.1", "known_error": "In our tests on 28 metals, its plasma frequencies missed the measured ones by 13% in the median and were mostly too high, most of all in the magnets Fe and FeSn, at 1.7 and 2.6 times the measured."}, "notes": ["BoltzTraP2 interpolated the bands from 963 irreducible k-points. The sums over the Fermi surface are at 300 K, without spin–orbit coupling. The plasma frequency is Drude's, unscreened. All electrons are taken to have one mean free path λ, which isn't calculated. Correlations that make electrons heavier are left out."], "structure": {"cell": {"a": 9.541, "c": 3.939}, "sites": [["Y", "2d", "1/3", "2/3", 0.251], ["Ir", "6g", 0.071, 0.4552, 0.7533], ["Ir", "6g", 0.1039, 0.2616, 0.2604], ["P", "1a", 0, 0, 0], ["P", "6g", 0.1252, 0.7171, 0.7442]], "relaxed_in": "r²SCAN", "starting_structure": "a calculated one from the Alexandria database"}, "values": {"plasma_frequency_eV": 2.32, "rms_fermi_velocity_1e5_m_per_s": 2.61, "resistivity_times_mean_free_path_1e-16_ohm_m2": 26.7, "lowest_plasma_frequency_eV": 1.98, "highest_plasma_frequency_eV": 2.87, "resistivity_times_mean_free_path_along_best_axis_1e-16_ohm_m2": 17.3, "resistivity_times_mean_free_path_along_worst_axis_1e-16_ohm_m2": 36.5}, "ground_state": {"method": "r²SCAN", "program": "dft", "energy_above_hull_meV_per_atom": 29, "magnetic_order": "none"}, "notes_on_the_results": {"notes": ["The plasma frequency is 1.98 eV in the ab plane and 2.87 along c, with a root mean square of 2.32. On their own k-mesh, these sums have 0.45 states per eV and atom at the Fermi level.", "The resistivity times λ is 36.5 × 10⁻¹⁶ Ω m² in the ab plane and 17.3 along c, with a harmonic mean of 26.7."]}, "run_times": {"this_property": ["r²SCAN single point with band energies, 8 runs (21 atoms, 160 k-points): from 15 s (bands at 55 k-points) to 70 s (bands at 320 k-points) on 16 vCPUs (AMD EPYC), summing to 5.6 min.", "BoltzTraP2, band interpolation and Boltzmann transport, 4 runs (21 atoms): from 4 s (6 bands, 55 irreducible k-points) to 7 s (7 bands, 963 irreducible k-points) on 4 vCPUs (AMD EPYC), summing to 20 s.", "Together these used 91 vCPU-minutes."]}}